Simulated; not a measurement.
{"formula": "Cu5Cr2O2(PO4)4", "space_group": "C2/m", "property": "orbital make-up of the electronic states", "method": {"name": "r²SCAN+U (U = 3 eV on Cu and 1 eV on Cr), with Löwdin's projections of the states", "program": "our DFT code", "known_error": "In our tests on eleven compounds of Cr to Ni, VASP's U, which acts on other orbitals than our DFT code's, gave the d states 1 to 9 points more of the valence edge, in one made the lowest empty state another band's, and moved the d states' centre up by up to 0.4 eV and the anion's p down by up to 0.6 in the five where those were compared, while another choice of orbitals often changes a share by 10 to 60% of itself."}, "notes": ["Our DFT code projects the states on free atoms' orbitals, made orthogonal by Löwdin's method, and our own script averages over energy, so counts and shares are approximate.", "A shell's centre is the mean energy of the middle 80% of its filled states, over all its element's atoms, and its marks are the means around their 10% and 90% points. Its count includes its share of the bonds, so a formally empty shell has one too.", "What a shell has below the lowest energy that is counted, as in the 2s bands of N, O and F, is left out, so its count can be short.", "Energies are from the valence-band top, and states are counted down to −12 eV. A shell may have gaps between its marks, so its centre is a mean and needn't be a level. Weight in a distant band can pull a mark far out, and the centre too.", "The U lowers the filled states of the shell that it acts on and raises the empty ones, so these figures depend on its size.", "The shares of the highest filled and the lowest empty state are means over any states that are degenerate with them. Those within 0.3 eV can differ, since a flatter band nearby can outweigh that state.", "The rest of the states lies in shells that aren't named, such as most elements' outer s, or in no orbital, as between the atoms. Most metals' empty p shells aren't projected on, so their neighbours' counts and shares take in part of that weight.", "The remaining notes are on the crystal's structure and ground state.", "In our tests on ten oxides and oxychlorides of divalent Cu, the gap in r²SCAN with a U missed measured ones by 0.4 eV on average, and was from 1.0 too narrow to 0.4 too wide.", "r²SCAN+U can choose the wrong magnetic order, or give one to a crystal that really has none."], "caution": "The crystal's structure or ground state is in some doubt; see the notes after the results.", "structure": {"cell": {"a": 12.978, "b": 6.354, "c": 8.293, "beta": 112.05}, "sites": [["Cu", "2a", 0, 0, 0], ["Cu", "8j", 0.1229, 0.2431, 0.7692], ["Cr", "4i", 0.3924, 0, 0.5287], ["P", "4i", 0.1268, 0, 0.4101], ["P", "4i", 0.3432, 0, 0.904], ["O", "4i", 0.0233, 0, 0.2383], ["O", "4i", 0.2144, 0, 0.861], ["O", "4i", 0.2318, 0, 0.3713], ["O", "4i", 0.3636, 0, 0.7374], ["O", "4i", 0.4448, 0, 0.3369], ["O", "8j", 0.1116, 0.2965, 0.9927], ["O", "8j", 0.1163, 0.1922, 0.5178]], "relaxed_in": "r²SCAN+U (U = 3 eV on Cu and 1 eV on Cr)", "starting_structure": "a calculated one from the Open Quantum Materials Database"}, "values": {"filled_shells": {"Cu 3d": {"electrons_per_atom": 9.2, "centre_eV": -3.74, "lower_mark_eV": -5.9, "upper_mark_eV": -1.9}, "Cr 3d": {"electrons_per_atom": 4.0, "centre_eV": -2.15, "lower_mark_eV": -6.0, "upper_mark_eV": -0.1}, "P 3p": {"electrons_per_atom": 1.0, "centre_eV": -5.88, "lower_mark_eV": -7.4, "upper_mark_eV": -2.7}, "O 2p": {"electrons_per_atom": 5.1, "centre_eV": -3.71, "lower_mark_eV": -7.3, "upper_mark_eV": -1.1}}, "shares_within_0.3_eV_of_the_valence_band_top_percent": {"Cr 3d": 53, "O 2p": 39, "Cu 3d": 4, "P 3p": 1, "the rest": 4}, "shares_within_0.3_eV_of_the_conduction_band_bottom_percent": {"Cu 3d": 72, "O 2p": 17, "P 3p": 1, "Cr 3d": 1, "the rest": 9}, "shares_of_the_highest_filled_state_percent": {"Cr 3d": 50, "O 2p": 44, "Cu 3d": 2, "the rest": 4}, "shares_of_the_lowest_empty_state_percent": {"Cu 3d": 76, "O 2p": 11, "P 3p": 1, "the rest": 11}, "other_spins_edge_below_the_valence_band_top_eV": 0.2, "other_spins_edge_above_the_conduction_band_bottom_eV": 3.25, "top_and_bottom_have_opposite_spins": false}, "ground_state": {"method": "r²SCAN+U", "program": "our DFT code", "energy_above_hull_meV_per_atom": 0, "magnetic_order": "ferrimagnetic", "kind_of_order_is_decided_in_this_method": false}, "notes_on_the_results": {"notes": ["The remaining notes are on the crystal's structure and ground state.", "The magnetic order is undecided, since the lowest states are too close to rank with confidence.", "The gap depends on the order: in r²SCAN+U and on the same k-points, another state, with opposed spins and no net moment, has a gap that is 0.07 eV wider.", "The electrons with a U may settle in several states, and this is the lowest that a search found in this cell."]}, "run_times": {"this_property": ["Our DFT code, r²SCAN+U single point with density of states (29 atoms, 100 k-points, 800-point k-mesh for the density of states, spin-polarised): 3.5 min on 16 vCPUs (AMD EPYC)."]}}